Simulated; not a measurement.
{"formula": "Ni6CuAl", "space_group": "P4/mmm", "property": "magnetocrystalline anisotropy and orbital moments", "method": {"name": "r²SCAN with spin–orbit coupling, in the projected form, by second variation, summed by tetrahedra, without the spins' canting", "program": "dft", "known_error": "On 20 ferromagnetic metals in our tests, given their measured structures and orders, it had the measured easy direction for 16 and the anisotropy constant within a factor of two for 10, but another order can reverse its sign. r²SCAN has no unique form for spins that can tilt. On 60 random magnets with small cells, in the DFT code but with smearing, older PAW data and coarser k-meshes, the spin–orbit part in its multicollinear form, which we trust less, differed from the projected form's by a median of 21%, and had the other sign for 6."}, "notes": ["The anisotropy field is 2K/M, the magnetic hardness is √(K/μ₀M²), and the bound on the energy product is for a coercivity as large as that field.", "The anisotropy is for 0 K, and includes the dipolar energy. We haven't tested the orbital moments against measurements.", "An element's sites are numbered as they come in the structure.", "The remaining notes are on the crystal's structure and ground state.", "r²SCAN can give a metal moments that are too large, or that the real one lacks, and can choose the wrong order."], "values": {"anisotropy_constant_MJ_per_m3": 0.085, "anisotropy_energy_meV_per_magnetic_atom": 0.0076, "easy_axis": "c", "direction_is_clear_of_the_k_point_error": true, "anisotropy_field_T": 0.54, "magnetic_hardness_parameter": 0.82, "bound_on_the_energy_product_kJ_per_m3": 31, "spin_magnetisation_T": 0.4, "orbital_moments_μB": {"spins along c": {"Ni1": 0.047, "Ni2": 0.022, "Ni3": 0.032, "Cu": 0.008}, "spins along a": {"Ni1": 0.041, "Ni2": 0.022, "Ni3": 0.034, "Cu": 0.004}}}, "structure": {"cell": {"a": 3.51, "c": 7.044}, "sites": [["Ni", "1a", 0, 0, 0], ["Ni", "1b", 0, 0, 0.5], ["Ni", "4i", 0, 0.5, 0.2484], ["Cu", "1c", 0.5, 0.5, 0], ["Al", "1d", 0.5, 0.5, 0.5]], "relaxed_in": "r²SCAN", "starting_structure": "a calculated one from the Materials Project"}, "ground_state": {"method": "r²SCAN", "program": "dft", "energy_above_hull_meV_per_atom": 38, "magnetic_order": "ferromagnetic"}, "notes_on_the_results": {"notes": ["Spin–orbit coupling is added to the collinear state by second variation. In r²SCAN the spin moments within atomic spheres are Ni1 0.63, Ni2 0.45, Ni3 0.54, Cu 0.06, Al −0.03 μB.", "The easy axis is c. Spins at right angles to it, along a, cost 0.0076 meV per magnetic atom more, so K = 0.085 MJ/m³, to within about 0.029 from the k-points and how they are summed.", "In meV per magnetic atom, the energy along a less that along c is made of +0.0076 from spin–orbit coupling in second variation with smearing, +0.0001 from removing the smearing and −0.0001 from the dipolar fields between the atoms (without a sample's shape). Half the change in each element's spin–orbit energy is Ni +0.0005, Cu +0.0072, Al +0.0001. That splits what two elements cause together equally between them, and would add up to the first part if second order were exact.", "Orbital moments are means over a site's atoms, projected on orthogonalised (Löwdin) atomic orbitals, in second variation, and positive where parallel to the atom's spin.", "The dipolar part is summed over the spin density of the run without spin–orbit coupling. It leaves out each atom's field on itself, taking an atom to be all the points that lie nearest to it.", "In its projected form, r²SCAN sees the spin density only along the direction that is being tested, so a tilt of the spins away from that direction has no exchange field. Symmetry lets the spins cant when they lie along some of these directions. The projected form leaves out the energy of that canting, which can exceed the whole anisotropy, and reverse its sign.", "The finest k-mesh has 3,456 points. The directions' energies are summed on it by tetrahedra, which have no smearing but converge more slowly with the k-mesh. The density, the spin and orbital moments and the elements' shares have a Gaussian smearing of 0.1 eV. The PAW data and the cutoff, of 528 eV, are the defaults of the DFT code."]}, "run_times": {"this_property": ["r²SCAN single point (8 atoms, 432 k-points, spin-polarised): 12 s on 4 vCPUs (Intel Xeon).", "NumPy and SciPy, dipolar sum over the spin density: 2 s on 4 vCPUs (Intel Xeon).", "r²SCAN single point with force-theorem magnetic anisotropy, continued from the converged state (8 atoms, 432 k-points, 3,456-point k-mesh for the non-self-consistent bands, spin-polarised): 94 s on 4 vCPUs (Intel Xeon).", "Together these used 7.2 vCPU-minutes."]}}